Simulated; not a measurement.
{"formula": "CsSbO2", "space_group": "C2/c", "property": "refractive index and optical absorption", "method": {"name": "r²SCAN by independent particles, moved to HSE06's gap, without excitons, local fields, phonons or spin–orbit coupling", "program": "dft", "known_error": "In our tests on 54 crystals with direct gaps over 1.2 eV, it missed the refractive index measured below the gap by 3% on average, while Abbe numbers were about a quarter too high, and absorption near the edge was often only half the measured."}, "notes": ["If p, d or f levels of Sb form a band edge, spin–orbit coupling mixes them, which can brighten a weak or forbidden transition, though not one that parity forbids, and can shrink the spread between polarisations.", "The onsets share the error of HSE06's gap. In our tests on 31 oxides and halides of Zn, Cd, Ga, In, Ge, Sn or Sb, HSE06's gap was nearly always narrower than the measured one, by 0.55 eV on average.", "Coordinates of k are in the reciprocal axes of the conventional cell.", "The remaining notes are on the crystal's structure and ground state.", "The gap in r²SCAN is typically 20 to 30% too narrow, by our tests."], "values": {"refractive_index_at_long_wavelengths": 1.87, "electronic_permittivity": 3.5, "refractive_index_at_589_nm": 1.93, "refractive_index_at_589_nm_by_polarisation": {"along b": 1.85, "nearly perpendicular to the bc plane": 1.91, "at 6° from c": 2.01}, "birefringence_at_long_wavelengths": 0.14, "birefringence_at_589_nm": 0.158, "abbe_number": 20, "onset_of_direct_absorption_at_1_per_μm_eV": 3.47, "onset_above_band_gap_eV": 0.05, "onset_of_direct_absorption_at_10_per_μm_eV": 4.49, "direct_absorption_at_589_nm_per_μm": 0, "efficiency_of_an_ideal_solar_cell_0.5_μm_thick_by_direct_absorption_percent": 1.2}, "structure": {"cell": {"a": 8.119, "b": 10.004, "c": 5.583, "beta": 121.77}, "sites": [["Cs", "4e", 0, 0.1478, 0.25], ["Sb", "4e", 0, 0.5797, 0.25], ["O", "8f", 0.1706, 0.4577, 0.2012]], "relaxed_in": "r²SCAN", "starting_structure": "a measured one from the Crystallography Open Database"}, "ground_state": {"method": "r²SCAN", "program": "dft", "energy_above_hull_meV_per_atom": 0, "magnetic_order": "none"}, "notes_on_the_results": {"notes": ["Every transition is moved up by 0.66 eV, which makes the least direct gap 3.44 eV, as in HSE06. The band gap in HSE06 is 3.42 eV, and without phonons nothing is absorbed between the two.", "The transition across r²SCAN's least direct gap, at a point near k = (0.75, 0, −0.04), is weak: its Kane energy 2|p|²/m is 0.32 eV, as a mean over polarisations. The first transition at that point whose mean Kane energy is 1 eV or more lies 1.08 eV higher.", "Some polarisation reaches 1 per μm at 3.44 eV, and at 4.18 eV all of them do, a spread of 0.74 eV. The first polarisation lies along b and the last perpendicular to the ab plane, 90° apart.", "Up to 10 eV, the mean ε₂, smoothed, has peaks of 3.0 at 5.1 eV, 4.0 at 6.6 eV and 3.2 at 8.8 eV."]}, "run_times": {"this_property": ["HSE06 single point with band energies (8 atoms, 60 k-points, bands at 6 k-points): 14 s on 16 vCPUs (AMD EPYC).", "r²SCAN single point with independent-particle optics, 2 runs (8 atoms, 80 k-points): 11 s (1 k-point for the optics, 17 empty bands) and 3.4 min (36 empty bands) on 4 vCPUs (AMD EPYC).", "Together these used 18 vCPU-minutes."]}}